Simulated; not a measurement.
{"formula": "CaAu2(SO4)4", "space_group": "C2/m", "property": "electric field gradients and quadrupole couplings", "method": {"name": "r²SCAN", "program": "dft", "known_error": "These runs use's own PAW data, which differ from the ground state's."}, "notes": ["The gradients are for atoms at rest. Vzz is the tensor's principal value of largest size. A coupling is the size of eQVzz/h, for the isotope's tabulated quadrupole moment Q (Stone, IAEA, INDC(NDS)-0833, 2021). A site's number counts its element's sites in the structure's order.", "Spin–orbit coupling is left out, which can move the gradients at and beside Au. In our tests it moved some heavy elements' by next to nothing, and Bi's in Bi₂Se₃ by over half.", "The remaining notes are on the crystal's structure and ground state.", "In our tests on compounds of Rh, Ir, Pd, Pt or Au with oxygen or a halogen, the gap in r²SCAN was typically 30 to 50% narrower than HSE06's, which may itself be too wide."], "caution": "Some of these results are doubtful; see the notes after them.", "values": {"sites": {"Ca": {"Vzz_1e21_V_per_m2": 0.83, "asymmetry": 0.4, "isotope": "43Ca", "quadrupole_coupling_size_MHz": 0.818, "highest_NQR_line_MHz": 0.172}, "Au1": {"Vzz_1e21_V_per_m2": 9.22, "asymmetry": 0.33, "Vzz_axis": "at 90° to its shortest bond (to O)", "isotope": "197Au", "quadrupole_coupling_size_MHz": 122, "highest_NQR_line_MHz": 62.1}, "Au2": {"Vzz_1e21_V_per_m2": 8.68, "asymmetry": 0.4, "Vzz_axis": "at 89° to its shortest bond (to O)", "isotope": "197Au", "quadrupole_coupling_size_MHz": 115, "highest_NQR_line_MHz": 58.9}, "S": {"Vzz_1e21_V_per_m2": -4.45, "asymmetry": 0.79, "isotope": "33S", "quadrupole_coupling_size_MHz": 7.46, "highest_NQR_line_MHz": 4.1}, "O1": {"Vzz_1e21_V_per_m2": 14.8, "asymmetry": 0.92, "isotope": "17O", "quadrupole_coupling_size_MHz": 9.16, "highest_NQR_line_MHz": 2.46}, "O2": {"Vzz_1e21_V_per_m2": 12.5, "asymmetry": 0.08, "isotope": "17O", "quadrupole_coupling_size_MHz": 7.75, "highest_NQR_line_MHz": 2.32}, "O3": {"Vzz_1e21_V_per_m2": 14.9, "asymmetry": 0.95, "isotope": "17O", "quadrupole_coupling_size_MHz": 9.2, "highest_NQR_line_MHz": 2.45}, "O4": {"Vzz_1e21_V_per_m2": 12.5, "asymmetry": 0.11, "isotope": "17O", "quadrupole_coupling_size_MHz": 7.75, "highest_NQR_line_MHz": 2.32}}}, "structure": {"cell": {"a": 9.098, "b": 8.933, "c": 8.687, "beta": 110.86}, "sites": [["Ca", "2a", 0, 0, 0], ["Au", "2c", 0, 0, 0.5], ["Au", "2d", 0, 0.5, 0.5], ["S", "8j", 0.1634, 0.2493, 0.7411], ["O", "8j", 0.0168, 0.3479, 0.674], ["O", "8j", 0.1378, 0.1576, 0.8654], ["O", "8j", 0.1691, 0.1527, 0.5972], ["O", "8j", 0.1956, 0.1615, 0.2105]], "relaxed_in": "r²SCAN", "starting_structure": "a guess, made by putting other elements into another crystal's structure, and relaxing or resizing it with learned potentials"}, "ground_state": {"method": "r²SCAN", "program": "dft", "energy_above_hull_meV_per_atom": 0, "magnetic_order": "none"}, "notes_on_the_results": {"notes": ["By Löwdin's projections in the DFT code, Au1's d orbitals hold 9.00 electrons, and dxy + dx²−y² − (dxz + dyz)/2 − dz² is −0.73, with z along the axis of Vzz; Au2's d orbitals hold 8.99 electrons, and dxy + dx²−y² − (dxz + dyz)/2 − dz² is −0.73, with z along the axis of Vzz. These counts move charge from anions to cations, so they compare only between sites with like neighbours, and to about 0.03 electron. A positive imbalance makes Vzz more positive, but uneven p orbitals, which aren't counted, often outweigh it.", "The gradient at Au1 and Au2 is less sure than the known error says. Those of linear gold(I) were 11 to 38% too small, and those of square-planar gold(III) up to 1.9 mm/s off, most of all where the measured one is near zero.", "Where the asymmetry is near 1, Vzz's sign and axis say little."]}, "run_times": {"this_property": ["r²SCAN single point with electric field gradients (23 atoms, 147 k-points): 84 s on 4 vCPUs (Intel Xeon).", "r²SCAN single point (23 atoms, 147 k-points): 14 s on 16 vCPUs (AMD EPYC).", "Together these used 9.3 vCPU-minutes."]}}